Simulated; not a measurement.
{"formula": "Sr2AgF8", "space_group": "Immm", "property": "lattice thermal conductivity", "of": {"temperature_K": 600}, "method": {"name": "the phonons' Boltzmann equation with three-phonon, four-phonon and isotope scattering but none by spins, and wave-like tunnelling between branches, on forces from r²SCAN", "program": "The DFT code, phono3py 4.13 and FourPhonon 1.3, with our own scripts for the force constants", "known_error": "In our tests near 300 K, some in PBEsol, crystals that were too anharmonic for this method or had imaginary modes came out at 0.3 to 4 times the measured value."}, "notes": ["The crystal is taken as perfectly ordered, and any mixing of its elements on one kind of site, as in a solid solution, would usually lower the conductivity, and greatly if their masses differ widely.", "An element's sites are numbered in the order in which the structure lists them.", "Wavevectors q are in the reciprocal axes of the conventional cell.", "The remaining notes are on the crystal's structure and ground state.", "Where the moments lie on non-metals, the gap in r²SCAN can be far narrower than a hybrid functional's.", "r²SCAN can choose the wrong magnetic order, or give one to a crystal that really has none."], "caution": "Some of these results are doubtful; see the notes after them.", "values": {"conductivity_W_per_m_K": null}, "structure": {"cell": {"a": 4.442, "b": 5.129, "c": 12.724}, "sites": [["Ag", "2a", 0, 0, 0], ["Sr", "4i", 0, 0, 0.3171], ["F", "4h", 0, 0.1942, 0.5], ["F", "4j", 0.5, 0, 0.2148], ["F", "8l", 0, 0.2471, 0.1154]], "relaxed_in": "r²SCAN", "starting_structure": "a calculated one from the Alexandria database"}, "ground_state": {"method": "r²SCAN", "program": "dft", "energy_above_hull_meV_per_atom": 32, "magnetic_order": "antiferromagnetic"}, "notes_on_the_results": {"notes": ["The conductivity isn't settled, since in displacements as large as thermal motion's at 600 K the cubic forces are 33.5% of the harmonic ones, and we trust force constants of the lattice at rest only up to 30%. The fitted force constants give no imaginary phonon.", "Its phonons' widths are on average 12.8% of their frequencies, where we trust this perturbation theory only up to 8%. The solution itself came to 1.02 W/(m K), as a mean over directions. That and the figures below may be far off, and count as no values. In our tests, crystals that were too anharmonic mostly came out at 0.4 to 0.9 times their measured conductivities, but CuI at 4 times. The force constants were fitted to the forces in 62 randomly displaced supercells, with Born charges found by perturbation theory with PBEsol, on the crystal as relaxed in that.", "By direction, the solution came to 0.98 W/(m K) along a, 1.13 along b and 0.95 along c.", "The forces are those of the antiferromagnetic state that was calculated, at 0 K. Its spins then have less symmetry than the crystal, so the fit averages the force constants over their domains, and misses the harmonic forces by 3.9%. Heat that the spins carry is left out, and so is their scattering of phonons. That scattering would lower the lattice's part, above all where the spins are disordered. In our test at 300 K, MnF₂, MnO and MnTe, and NiO and Fe₂O₃ with a U, came out at 0.7 to 1.4 times their measured conductivities, but Cr₂O₃ at 3.4 times.", "The heat capacity is 3.04 MJ/(m³ K). In displacements as large as classical thermal motion's, the cubic forces are 33% of the harmonic ones. The strongest bonds set that figure, which says little of a loosely held atom. Over all the modes, most of which carry little heat, the phonons' widths are on average 12.8% of their frequencies. Four-phonon collisions make 21% of the scattering of those that carry the heat.", "Half of the heat is carried by phonons below 59 cm⁻¹, and nine tenths below 244, in a spectrum that reaches 600 and whose widest gap runs from 386 to 451. Half is carried by free paths of over 2.2 nm, in modes that hold 1.3% of the heat capacity. Half is carried by phonons that are faster than 2.1 km/s, and half by those that live longer than 1.0 ps. These medians follow whichever modes still carry the heat, so more scattering can raise them.", "By frequency, in steps of 50 cm⁻¹ from zero, the shares of the heat are 42, 28, 11, 4, 6, 4 and 1%, with 4% above 350. By branch, counted from the lowest at each wavevector, the first 6 carry 16, 28, 21, 3, 2 and 3%, and the other 27 together 28%.", "These are the 8 modes with the largest shares of the heat on this mesh of 990 wavevectors, each with its number of equivalent wavevectors, its frequency, speed and lifetime, and their joint share: branch 2 at q = (0, 0, 1/5), ×2, 18 cm⁻¹, 3.3 km/s, 16 ps, 2.4%; branch 2 at q = (0, 1/9, 0), ×2, 23 cm⁻¹, 3.2 km/s, 11 ps, 2.4%; branch 3 at q = (1/11, 0, 0), ×2, 31 cm⁻¹, 4.4 km/s, 6.0 ps, 2.4%; branch 3 at q = (1/11, 1/9, 1/5), ×8, 50 cm⁻¹, 4.2 km/s, 2.2 ps, 2.2%; branch 3 at q = (0, 0, 1/5), ×2, 21 cm⁻¹, 4.0 km/s, 9.4 ps, 2.0%; branch 3 at q = (1/11, 0, 1/5), ×4, 38 cm⁻¹, 4.2 km/s, 3.5 ps, 2.0%; branch 3 at q = (0, 1/9, 1/5), ×4, 44 cm⁻¹, 4.7 km/s, 2.4 ps, 1.8%; branch 2 at q = (1/11, 0, 1/5), ×4, 23 cm⁻¹, 2.9 km/s, 6.8 ps, 1.8%. The modes nearest Γ also stand for the longer waves that the mesh misses, so their shares, and those of the lowest frequencies, depend on the mesh. The four-phonon rates are sampled at random, so the lifetime and share of a mode that is scattered mostly that way can be far off.", "It would be 18% higher without four-phonon scattering, the same with one isotope of each element, and the same by relaxation times, which treat every collision as resisting the flow. Tunnelling between modes gives 44% of it, or 0.45 W/(m K), which is left out of the shares of the heat above. Our own correction for the longest sound waves, which phono3py's mesh samples poorly, gives 6% of the conductivity. In grains of 100 nm, whose walls scatter every phonon, it is 0.98 W/(m K), or 96% as much. That includes 0.45 W/(m K) of tunnelling, which was calculated again with the walls' scattering added to the modes' widths. Of the heat in those grains, tunnelling aside, half is carried below 63 cm⁻¹ and nine tenths below 250, and the lowest three branches carry 62%. With tunnelling, the conductivity within such a grain is 0.94 W/(m K) along a, 1.09 along b and 0.90 along c. Tunnelling isn't calculated again for the mean values without four-phonon scattering and with one isotope of each element, but is held at 0.45 W/(m K).", "By the fitted force constants, the lowest optical mode at Γ is 75 cm⁻¹, with 100% of its kinetic energy on F (87% on F3); and the lowest mode of the waves that double the cell, at q = (0, 1/2, 1/2), is 51 cm⁻¹, moving the atoms mostly along a, with 48% of its kinetic energy on Ag and 47% on F (25% on F3 and 17% on F1). A mode can be low because its atoms are heavy, so these shares needn't show which atom is held most loosely.", "At 600 K its phonons are strongly damped. Heat then also shifts their frequencies, which is left out, and can change the value by a third or more.", "A separate calculation of its harmonic spectrum, by frozen waves, found no imaginary mode at its own wavevectors."]}, "run_times": {"this_property": ["Drawing of randomly displaced supercells: 3 s on 4 vCPUs (AMD EPYC).", "r²SCAN single point, 66 runs (spin-polarised): from 17 s (66 atoms, 2×2×2 k-mesh) to 2.6 min (110 atoms, 12 k-points) on 16 vCPUs, summing to 58 min.", "PBEsol single point (22 atoms, 36 k-points, spin-polarised): 18 s on 4 vCPUs (Intel Xeon).", "PBEsol single point, 2 runs (22 atoms, spin-polarised): 9 s (120 k-points) and 29 s (192 k-points) on 16 vCPUs.", "PBEsol relaxation (22 atoms, 72 k-points, spin-polarised, 7 steps): 22 s on 16 vCPUs (Intel Xeon).", "PBEsol single point with band energies, 2 runs (22 atoms, 120 k-points, spin-polarised): 33 s (bands at 55 k-points) and 47 s (bands at 157 k-points) on 16 vCPUs.", "PBEsol DFPT permittivity and Born charges with their ground state (22 atoms, 120 k-points, further k-points of its own for the field's response, spin-polarised): 3.0 min on 16 vCPUs (Intel Xeon).", "phono3py and FourPhonon, phonon Boltzmann transport with three-phonon scattering and randomly sampled four-phonon processes, after a fit of force constants to given forces (11 atoms, 990 three-phonon q-points): 6.7 min on 16 vCPUs (AMD EPYC).", "Together these used 19 vCPU-hours."]}}